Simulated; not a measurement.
{"formula": "Ga4GeSb2Te", "space_group": "I-42m", "property": "point defect", "of": {"defect": "C on Sb's site"}, "method": {"name": "r²SCAN+rVV10 supercell at one k-point, searched from several starting structures in PBEsol, corrected for its size, and set against HSE06's band edges", "program": "VASP 6.6.1, with our DFT code for the band edges and the permittivity, and pydefect 0.10.1 for the correction", "known_error": "Twenty-four acceptors' levels were 0.26 eV from measured ones on average, and mostly too deep; formation energies were 0.5 eV off for Schottky and Frenkel pairs, nearly all in halides, and a like calculation of neutral oxygen vacancies was 0.8 eV off."}, "notes": ["Charges from +1 to −1 were calculated, in a supercell of 48 atoms whose images lie 11.3 Å apart. There, at one mean-value k-point, away from Γ, VASP relaxed eight defect structures with PBEsol, and then, with r²SCAN+rVV10, the best at each charge that the defect held. A relaxation stops, often at its first step in the second functional, once it is predicted to gain under 4 meV more in the first or 8 meV in the second, and that gain is counted. One that runs out of steps may have up to 50 meV left. The size correction (after Kumagai and Oba) uses a static permittivity of 16.1 to 16.5 by axis.", "Only the nearest neighbours are listed, so longer bonds may be left out.", "The remaining notes are on the crystal's structure and ground state.", "The ground state's two gaps alone don't show whether spin–orbit coupling has inverted the bands.", "Without spin–orbit coupling, a narrow gap in r²SCAN+rVV10 of a compound of Sb, Te, Hg or Tl can be too wide as well as too narrow.", "With spin–orbit coupling a gap in r²SCAN+rVV10 is usually too narrow, unless the bands are inverted, so it needn't be nearer the real one than the gap without."], "values": {"host_band_gap_eV": 0.91, "stable_charges": [0, -1], "transition_levels": [{"charges": "0/-1", "above_valence_band_eV": 0.01, "below_conduction_band_eV": 0.9, "kind": "shallow acceptor"}], "formation_energy_with_fermi_level_at_valence_band_top_eV": {"0": 2.19, "-1": 2.21}, "formation_energy_with_fermi_level_in_mid_gap_eV": 1.75, "growth_for_these_energies": {"favours_the_defect": "most", "chemical_potentials_from_elements_at_0_K_eV": {"C": 0.0, "Sb": -0.41}, "in_equilibrium_with": ["the phases into which the crystal would decompose, in its place", "elemental C", "elemental Ga", "solid GaSb from the Materials Project"]}}, "structure": {"cell": {"a": 6.022, "c": 12.047}, "sites": [["Ga", "8i", 0.228, 0.228, 0.1223], ["Ge", "2a", 0, 0, 0], ["Sb", "4d", 0, 0.5, 0.25], ["Te", "2b", 0, 0, 0.5]], "relaxed_in": "r²SCAN+rVV10", "starting_structure": "a calculated one, made by putting other elements into a structure from the Materials Project or the Crystallography Open Database and relaxing it with the learned potential PET-OMat"}, "ground_state": {"method": "r²SCAN+rVV10", "program": "our DFT code", "energy_above_hull_meV_per_atom": 5, "magnetic_order": "none"}, "notes_on_the_results": {"notes": ["Aligned by the mean electrostatic potential, HSE06's valence-band top lies 0.13 eV below r²SCAN+rVV10's, and its conduction-band bottom 0.23 eV above r²SCAN+rVV10's, whose gap is 0.55 eV with the supercell's settings. These values leave out spin–orbit coupling, which narrows the ground state's gap by 0.19 eV. Unless it is said below, a deep level stays put while those edges move, so its depth changes by that edge's shift.", "The level (0/−1) is shallow: no deeper state of its hole was found by a search that began in PBEsol, and a hydrogen-like model with a calculated band mass of 0.26 free-electron masses binds it by roughly 0.013 eV.", "At a charge of −1, it has 4 Ga at 2.07 Å, where Sb had 4 Ga at 2.63 Å.", "These energies put the crystal 5 meV per atom above its competing phases of other formulas, which is within the functional's error, so it is taken as level with them, which narrows the chemical potentials' range or fixes them."]}, "run_times": {"this_property": ["Our DFT code, r²SCAN single point, 2 runs (8 atoms): 8 s (75 k-points) and 9 s (200 k-points) on 4 vCPUs (Intel Xeon).", "Our DFT code, r²SCAN single point with band energies, 3 runs (8 atoms, 5×5×5 k-mesh): from 9 s (bands at 4 k-points) to 20 s (bands at 70 k-points) on 4 vCPUs (Intel Xeon), summing to 39 s.", "Our DFT code, HSE06 single point with band energies (8 atoms, 75 k-points, bands at 1 k-point): 53 s on 16 vCPUs (AMD EPYC).", "Our DFT code, r²SCAN DFPT Γ-point phonons, permittivity and Born charges with their ground state (8 atoms, 200 k-points, further k-points of its own for the field's response): 2.4 min on 16 vCPUs (Intel Xeon).", "pydefect, finite-size charge corrections, 7 runs: 2 to 3 s each on 4 vCPUs (AMD EPYC), summing to 17 s.", "Its runs, timed or not, include those on the perfect crystal, and any on an element, but not those behind its hull of competing phases."]}}